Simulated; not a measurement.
{"formula": "Rb3BiO3", "space_group": "P2_13", "property": "refractive index and optical absorption", "method": {"name": "r²SCAN by independent particles, moved to HSE06's gap, without excitons, local fields, phonons or spin–orbit coupling", "program": "dft", "known_error": "In our tests on 54 crystals with direct gaps over 1.2 eV, it missed the refractive index measured below the gap by 3% on average, while Abbe numbers were about a quarter too high, and absorption near the edge was often only half the measured."}, "notes": ["If p, d or f levels of Bi form a band edge, spin–orbit coupling mixes them, which can brighten a weak or forbidden transition, though not one that parity forbids.", "Coordinates of k are in the reciprocal axes of the conventional cell."], "caution": "Some of these results are doubtful; see the notes after them.", "values": {"refractive_index_at_long_wavelengths": 1.81, "electronic_permittivity": 3.26, "refractive_index_at_589_nm": 1.86, "abbe_number": 20, "onset_of_direct_absorption_at_1_per_μm_eV": 4.31, "onset_above_band_gap_eV": 0.0, "onset_of_direct_absorption_at_10_per_μm_eV": 4.37, "direct_absorption_at_589_nm_per_μm": 0, "efficiency_of_an_ideal_solar_cell_0.5_μm_thick_by_direct_absorption_percent": 0.0}, "structure": {"cell": {"a": 8.784}, "sites": [["Rb", "4a", 0.0238, 0.0238, 0.0238], ["Rb", "4a", 0.2856, 0.2856, 0.2856], ["Rb", "4a", 0.7906, 0.7906, 0.7906], ["Bi", "4a", 0.5161, 0.5161, 0.5161], ["O", "12b", 0.0042, 0.214, 0.4405]], "relaxed_in": "r²SCAN", "starting_structure": "a calculated one from the Materials Project"}, "ground_state": {"method": "r²SCAN", "program": "dft", "energy_above_hull_meV_per_atom": 0, "magnetic_order": "none"}, "notes_on_the_results": {"notes": ["Every transition is moved up by 0.69 eV, which makes the least direct gap 4.31 eV, as in HSE06. That is also its band gap.", "The transition across r²SCAN's least direct gap, at a point near k = (0.46, 0.44, 0.46), is weak: its Kane energy 2|p|²/m is 0.88 eV, as a mean over polarisations. Several states lie at each end, and the Kane energy is summed over those at one end. The first transition at that point whose mean Kane energy is 1 eV or more lies 0.05 eV higher. But absorption is strong just above that gap, so the transition across the least direct gap doesn't describe the edge.", "Up to 11 eV, the mean ε₂, smoothed, has 6 peaks, of which the lowest in energy and the most prominent are 2.4 at 4.7 eV, 3.7 at 5.2 eV, 4.1 at 7.6 eV and 2.3 at 9.5 eV.", "Spin–orbit coupling, which is left out, narrows the least direct gap by 0.09 eV, and may move the onsets by as much.", "The onsets share the error of HSE06's gap. In our tests on crystals other than halides to which it gave 4 to 6 eV, HSE06 missed 14 measured band gaps by 0.4 eV on average, nearly always too narrow, and 28 edges of absorption by as much, either way.", "The remaining notes are on the crystal's structure and ground state.", "Learned potentials relaxed some other structures of this formula and put them higher, and DFT didn't calculate them, so one may still be lower.", "Without spin–orbit coupling, a wide gap in r²SCAN of an oxide of Bi is typically within about 10% of the measured edge of absorption."]}, "run_times": {"this_property": ["HSE06 single point with band energies (28 atoms, 3×3×3 k-mesh, bands at 5 k-points): 1.9 min on 16 vCPUs (AMD EPYC).", "r²SCAN single point with independent-particle optics, 2 runs (28 atoms, 32 k-points): 59 s (1 k-point for the optics, 63 empty bands) and 16 min (124 empty bands) on 4 vCPUs (AMD EPYC).", "Together these used 99 vCPU-minutes."]}}